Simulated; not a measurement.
{"fragment": "CC(CF3)O", "formula": "C3OF3", "face": "Ir(111)", "about": "Part of a network of reactions for the thermal atomic layer deposition of Ir on itself. The slab was cut from the crystal at rev-vdW-DF2's lattice (a = 3.859 Å), and is 11.1 Å thick, with its lowest 67% of atoms held. In rev-vdW-DF2's tests of this slab with Cl, CO and an adatom, a finer k-mesh than the energies' moved an energy of adsorption by up to 0.02 eV (1.0%), a wider cell (where the site was the same) by 0.05 eV (2.3%), and more held layers by 0.06 eV (2.9%), where the percentages are of those energies' mean size.", "method": "Plane-wave PAW DFT. rev-vdW-DF2 made the structures and vibrations, from starts that learned potentials proposed, and r²SCAN+rVV10, optB88-vdW and RPBE are single points on those structures. optB88-vdW is close kin to rev-vdW-DF2, so their agreement shows little, and RPBE has no dispersion, so it binds large fragments too weakly. A star marks what is adsorbed. Each fragment is alone in its cell on a clean face, where a film that grows is crowded and rough. Energies are electronic, with no zero-point energy unless they say so. The slab is Ir96, with its lowest 64 atoms held, in a cell of 1.03 nm² by 30 Å, with a dipole correction. Its k-mesh is 2×2 shifted for structures and 3×3 shifted for energies, which are extrapolated from a Gaussian smearing of 0.2 eV. Each energy had a search for lower electronic states. rev-vdW-DF2's also tested for a magnet, and the other methods have spin only where it found one. Free molecules and solids were relaxed in rev-vdW-DF2 too, in cells and meshes of their own, and each method has one cutoff for them and the slab. Atoms count as bonded within 1.22 times the sum of their covalent radii plus 0.1 Å, and hollows of different stacking aren't told apart. Wavenumbers are with the slab held still, so by the reduced mass the stretch of a bond to one of its atoms is too low, by up to about half where that atom is much the lighter.", "search": "The learned potential PET-MAD relaxed 112 starts, which were made by docking it at random sites. It then tried 96 changes to the lowest. Another learned potential relaxed 144 more starts. DFT relaxed 5 of the proposed structures.", "known_errors": ["Against 9 binding energies of H, O and small molecules on Ru, Rh and Ir, derived from measurements, the mean absolute error was 0.33 eV (29% of the mean size) in rev-vdW-DF2, 0.49 (43%) in r²SCAN+rVV10, 0.33 (29%) in optB88-vdW and 0.29 (25%) in RPBE. In rev-vdW-DF2, all of them were too strong. RPBE's error is mostly that of NH₃ and two alkanes, which it binds too weakly or not at all. In rev-vdW-DF2, 7 differences between them of over 0.2 eV (0.61 on average) were 25% off, and 100% had the right sign. So rev-vdW-DF2 missed our pass mark (0.2 eV and 25%, with differences under 50% off and 85% right in sign). Trends between faces are barely tested. No measured case had a halogen, a precursor or a large ligand, or was on Mo or a compound.", "A random 75 early fragments were searched again, about three times as hard and from another seed. In rev-vdW-DF2 that found a state over 0.1 eV lower (3% of a mean formation energy) in 6 of them, by at most 0.8 eV. The larger ones among them had had about 50 to 65 starts on PET-MAD, where later ones have 112."], "first_starts_that_became_something_else_on_PET-MAD": {"cyclo[C(CF3)CO]*": 2, "CC(CF2)O* + F*": 1}, "formation_energy_eV": {"reaction": "3 CH4(g) + H2O(g) + 3 HF(g) → CC(CF3)O* + 8.5 H2(g)", "rev-vdW-DF2": 5.14, "r²SCAN+rVV10": 5.34, "optB88-vdW": 5.08, "RPBE": 6.89, "range": "1.81 eV, 32% of their mean size (0.26 eV without RPBE)", "signs": "agree"}, "in_rev-vdW-DF2": {"bonded": "C to 3 Ir; C to 1 Ir; O to 1 Ir", "bonds_to_the_slab_Å": {"C1–Ir(s)": [1.98, 2.05, 2.08], "C2–Ir(s)": [2.2], "O3–Ir(s)": [2.1]}, "own_bonds_Å": {"C1–C2": 1.47, "C2–O3": 1.34, "C2–C4": 1.53, "C4–F5": 1.35, "C4–F6": 1.35, "C4–F7": 1.35}, "bader_charge_e": -0.81, "bader_charges_e": {"C1": -0.39, "C2": 0.61, "O3": -0.95, "C4": 1.78, "F5": -0.61, "F6": -0.64, "F7": -0.63}, "work_function_eV": {"clean": 5.75, "with_it": 6.11}, "d_band_centre_of_the_bonded_atoms_when_clean_eV": -2.13, "largest_move_of_a_slab_atom_Å": 0.14, "wavenumbers_cm-1": "44 54 67 164 185 220 278 384 450 468 503 540 631 640 670 785 1066 1089 1100 1134 1249", "poses_and_their_eV_above_it_on_the_structures_mesh": [["C to 3 Ir", -0.02], ["C to 3 Ir", -0.01], ["C to 3 Ir; C to 1 Ir; O to 1 Ir", 0.0], ["C to 3 Ir", 0.03]], "structure_Å": "C1 0.00 0.00 1.25; C2 0.49 1.14 2.04; O3 1.79 1.43 2.08; C4 -0.28 1.66 3.26; F5 0.21 1.10 4.38; F6 -1.60 1.36 3.19; F7 -0.16 3.00 3.38; Ir(s) -1.53 -0.78 0.14; Ir(s) 1.28 -0.87 0.01; Ir(s) -0.21 1.66 0.02; Ir(s) 2.55 1.58 0.13"}, "run_times": ["a search for a fragment's poses with the learned potential PET-MAD (103 atoms): 679 s on 16 vCPUs (AMD EPYC).", "relaxations with a learned potential, and not DFT (103 atoms): 32 s on one shared H100.", "rev-vdW-DF2 relaxation of a slab, 6 runs (96 to 103 atoms): 58 to 777 s each on 16 vCPUs (AMD EPYC, Intel Xeon).", "rev-vdW-DF2 single point on a slab, with a search for lower electronic states, 4 runs (96 to 103 atoms): 37 to 1,712 s each on 16 vCPUs (AMD EPYC, Intel Xeon).", "r²SCAN+rVV10 single point on a slab, with a search for lower electronic states, 2 runs (96 to 103 atoms): 276 to 443 s each on 16 vCPUs (AMD EPYC).", "optB88-vdW single point on a slab, with a search for lower electronic states, 2 runs (96 to 103 atoms): 70 to 81 s each on 16 vCPUs (AMD EPYC).", "RPBE single point on a slab, with a search for lower electronic states, 2 runs (96 to 103 atoms): 52 to 62 s each on 16 vCPUs (AMD EPYC).", "rev-vdW-DF2 force constants of an adsorbate by finite differences in the DFT code, 2 runs (103 atoms): 811 to 834 s each on 16 vCPUs (AMD EPYC, Intel Xeon)."]}